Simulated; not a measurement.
{"series": "Guests on S's site in MoS2 (R3m)", "what_changes": "the guest", "about": "These values are gathered from the members' own records, and the series may have further members that aren't given here. A pair of members is compared in the methods that have both. The methods disagree on it if two put it in opposite orders, each by more than any stated margin, and it's otherwise too close to tell if one is within that margin. Signs are counted likewise. A percentage is null where the mean size is within the margin. Agreement between methods doesn't show that they're right.", "quantities": [{"quantity": "the donor level, at which it stops being positive, in eV below the conduction-band bottom", "methods_and_checks": ["Each member is one guest atom in a supercell at one k-point, corrected for the cell's size, and usually by a larger cell in r²SCAN, which in narrow gaps has four. With VASP its structures were searched for in PBEsol and relaxed in r²SCAN, with rVV10 where that is named. The hybrids HSE06 and DD-RSH-CAM, in our DFT code, start mainly from those and from each other's, and r²SCAN's levels are set against HSE06's band edges, so the three aren't independent. Spin–orbit coupling is left out. Where an element has several sites, members may be on different ones. A value that isn't settled is left out, and the members' own records have further doubts. On 104 measured levels r²SCAN was 14% of the gap off on average, which passed our mark. It missed on 3d metals on a site and in Ge. On 105 measured levels HSE06 was 13% of the gap off on average, which passed our mark. It missed on 3d metals on a site, on interstitials and in Ge. On 98 measured levels DD-RSH-CAM was 16% of the gap off on average, which passed our mark. It missed on 3d metals on a site, on interstitials, in Ge, on single acceptors, on interstitial hydrogen and on 3d metals. The tests of the method as it's run here weren't blind: the calculation, and our rules for which values count, were refined after results on those cases had been seen, though nothing was fitted to them. In earlier blind tests against measurement, all three passed our mark on hydrogen and missed it on single donors, and r²SCAN passed it on 3d metals and missed it on single acceptors. A level in the gap is never negative, so the tally of signs says nothing here."], "members": [{"member": "H", "r²SCAN+rVV10": 1.11, "HSE06": 1.15, "DD-RSH-CAM": 1.17}, {"member": "B", "note": "None was found in each method."}, {"member": "C", "note": "None is counted, though there may be one, in each method."}, {"member": "N", "note": "None was found in each method."}, {"member": "O", "note": "None was found in each method."}, {"member": "F", "r²SCAN+rVV10": 0.68, "HSE06": 0.75, "DD-RSH-CAM": 0.79}, {"member": "Si", "note": "None is counted, though there may be one, in each method."}, {"member": "P", "note": "None was found in each method."}, {"member": "Cl", "r²SCAN+rVV10": 0.43, "HSE06": 0.42, "DD-RSH-CAM": 0.46}, {"member": "Ge", "note": "None was found in each method. It has no larger supercell."}, {"member": "As", "note": "None was found in each method."}, {"member": "Se", "note": "None was found in each method."}, {"member": "Br", "r²SCAN+rVV10": 0.43, "HSE06": 0.4, "DD-RSH-CAM": 0.44}, {"member": "Sn", "note": "None was found in HSE06 and DD-RSH-CAM.", "r²SCAN+rVV10": 1.35}, {"member": "Sb", "note": "None was found in each method."}, {"member": "Te", "note": "None was found in each method."}, {"member": "I", "r²SCAN+rVV10": 0.4, "HSE06": 0.37, "DD-RSH-CAM": 0.41}, {"member": "Bi", "note": "None was found in each method. It has no larger supercell."}], "agreement": {"margin": 0.05, "all methods": {"on_each_member's_sign": {"agree": 5, "disagree": 0}, "on_each_pair's_order": {"agree": 7, "disagree": 0, "too_close_to_tell": 3}}, "HSE06 against r²SCAN+rVV10": {"on_each_member's_sign": {"agree": 5, "disagree": 0}, "on_each_pair's_order": {"agree": 7, "disagree": 0, "too_close_to_tell": 3}, "mean_difference": 0.008, "mean_absolute_difference_as_percent_of_the_mean_size": 5.9, "mean_absolute_difference_in_changes_between_members_as_percent_of_their_mean_size": 16.2}, "DD-RSH-CAM against r²SCAN+rVV10": {"on_each_member's_sign": {"agree": 5, "disagree": 0}, "on_each_pair's_order": {"agree": 7, "disagree": 0, "too_close_to_tell": 3}, "mean_difference": 0.044, "mean_absolute_difference_as_percent_of_the_mean_size": 7.2, "mean_absolute_difference_in_changes_between_members_as_percent_of_their_mean_size": 15.0}}}, {"quantity": "the acceptor level, at which it turns negative, in eV above the valence-band top", "methods_and_checks": ["Each member is one guest atom in a supercell at one k-point, corrected for the cell's size, and usually by a larger cell in r²SCAN, which in narrow gaps has four. With VASP its structures were searched for in PBEsol and relaxed in r²SCAN, with rVV10 where that is named. The hybrids HSE06 and DD-RSH-CAM, in our DFT code, start mainly from those and from each other's, and r²SCAN's levels are set against HSE06's band edges, so the three aren't independent. Spin–orbit coupling is left out. Where an element has several sites, members may be on different ones. A value that isn't settled is left out, and the members' own records have further doubts. On 104 measured levels r²SCAN was 14% of the gap off on average, which passed our mark. It missed on 3d metals on a site and in Ge. On 105 measured levels HSE06 was 13% of the gap off on average, which passed our mark. It missed on 3d metals on a site, on interstitials and in Ge. On 98 measured levels DD-RSH-CAM was 16% of the gap off on average, which passed our mark. It missed on 3d metals on a site, on interstitials, in Ge, on single acceptors, on interstitial hydrogen and on 3d metals. The tests of the method as it's run here weren't blind: the calculation, and our rules for which values count, were refined after results on those cases had been seen, though nothing was fitted to them. In earlier blind tests against measurement, all three passed our mark on hydrogen and missed it on single donors, and r²SCAN passed it on 3d metals and missed it on single acceptors. A level in the gap is never negative, so the tally of signs says nothing here."], "members": [{"member": "H", "r²SCAN+rVV10": 0.76, "HSE06": 0.54, "DD-RSH-CAM": 0.54}, {"member": "B", "note": "A hydrogen-like model gives it in each method.", "r²SCAN+rVV10": 0.08, "HSE06": 0.08, "DD-RSH-CAM": 0.08}, {"member": "C", "r²SCAN+rVV10": 0.64, "HSE06": 0.58, "DD-RSH-CAM": 0.63}, {"member": "N", "note": "It is probably shallower than is given in r²SCAN+rVV10. A spread carrier makes it less sure in HSE06 and DD-RSH-CAM.", "r²SCAN+rVV10": 0.12, "HSE06": 0.26, "DD-RSH-CAM": 0.32}, {"member": "O", "note": "None was found in each method."}, {"member": "F", "r²SCAN+rVV10": 1.31, "HSE06": 1.2, "DD-RSH-CAM": 1.18}, {"member": "Si", "note": "It isn't settled in r²SCAN+rVV10.", "HSE06": 0.25, "DD-RSH-CAM": 0.29}, {"member": "P", "note": "A hydrogen-like model gives it in r²SCAN+rVV10 and HSE06. A spread carrier makes it less sure in DD-RSH-CAM.", "r²SCAN+rVV10": 0.08, "HSE06": 0.08, "DD-RSH-CAM": 0.09}, {"member": "Cl", "r²SCAN+rVV10": 1.38, "HSE06": 1.27, "DD-RSH-CAM": 1.24}, {"member": "Ge", "note": "It has no larger supercell.", "r²SCAN+rVV10": 0.25, "HSE06": 0.13, "DD-RSH-CAM": 0.16}, {"member": "As", "note": "A hydrogen-like model gives it in each method.", "r²SCAN+rVV10": 0.08, "HSE06": 0.08, "DD-RSH-CAM": 0.08}, {"member": "Se", "note": "None was found in each method."}, {"member": "Br", "r²SCAN+rVV10": 1.35, "HSE06": 1.24, "DD-RSH-CAM": 1.2}, {"member": "Sn", "r²SCAN+rVV10": 0.58, "HSE06": 0.46, "DD-RSH-CAM": 0.5}, {"member": "Sb", "note": "A hydrogen-like model gives it in each method.", "r²SCAN+rVV10": 0.08, "HSE06": 0.08, "DD-RSH-CAM": 0.08}, {"member": "Te", "note": "None was found in each method."}, {"member": "I", "r²SCAN+rVV10": 1.31, "HSE06": 1.21, "DD-RSH-CAM": 1.18}, {"member": "Bi", "note": "A hydrogen-like model gives it in HSE06 and DD-RSH-CAM. It has no larger supercell.", "r²SCAN+rVV10": 0.24, "HSE06": 0.08, "DD-RSH-CAM": 0.08}], "agreement": {"margin": 0.05, "all methods": {"on_each_member's_sign": {"agree": 15, "disagree": 0}, "on_each_pair's_order": {"agree": 77, "disagree": 3, "too_close_to_tell": 25}}, "DD-RSH-CAM against HSE06": {"on_each_member's_sign": {"agree": 15, "disagree": 0}, "on_each_pair's_order": {"agree": 83, "disagree": 0, "too_close_to_tell": 22}, "mean_difference": 0.00733, "mean_absolute_difference_as_percent_of_the_mean_size": 4.6, "mean_absolute_difference_in_changes_between_members_as_percent_of_their_mean_size": 6.7}, "r²SCAN+rVV10 against HSE06": {"on_each_member's_sign": {"agree": 14, "disagree": 0}, "on_each_pair's_order": {"agree": 65, "disagree": 2, "too_close_to_tell": 24}, "mean_difference": 0.0693, "mean_absolute_difference_as_percent_of_the_mean_size": 17.1, "mean_absolute_difference_in_changes_between_members_as_percent_of_their_mean_size": 18.1}}}, {"quantity": "formation energy from the elements at 0 K, with the Fermi level in mid-gap, in eV", "methods_and_checks": ["The guest comes from its element at 0 K, and any atom that it replaces returns to its own, so no compound limits their chemical potentials. The Fermi level is in the middle of HSE06's gap, and each method has its own lowest charge there. The elements have r²SCAN's structures and magnetic orders in each method, but for weak moments and moves worth under 0.05 eV, and any change that r²SCAN found in a larger supercell is added in each. Unless it's noted otherwise, the r²SCAN and rev-vdW-DF2 values are VASP's, shifted by our DFT code's difference from it on single points in r²SCAN. The HSE06 value comes from the same code and supercells as its levels, with no dispersion forces. The rev-vdW-DF2 value comes from single points in VASP on r²SCAN's structures and spins, at each charge within 0.5 eV of the lowest in r²SCAN. HSE06's and rev-vdW-DF2's formation energies haven't been checked against measurements."], "members": [{"member": "H", "note": "The charge in mid-gap is 0 in r²SCAN+rVV10, −1 in HSE06, 0 in rev-vdW-DF2.", "r²SCAN+rVV10": 2.71, "HSE06": 2.49, "rev-vdW-DF2": 2.77}, {"member": "B", "r²SCAN+rVV10": 3.43, "HSE06": 3.21, "rev-vdW-DF2": 3.36}, {"member": "C", "r²SCAN+rVV10": 3.8, "HSE06": 3.82, "rev-vdW-DF2": 3.75}, {"member": "N", "r²SCAN+rVV10": 1.5, "HSE06": 1.77, "rev-vdW-DF2": 1.46}, {"member": "O", "r²SCAN+rVV10": -1.23, "HSE06": -0.92, "rev-vdW-DF2": -1.21}, {"member": "F", "note": "The charge in mid-gap is +1 in r²SCAN+rVV10, 0 in HSE06, +1 in rev-vdW-DF2.", "r²SCAN+rVV10": -0.61, "HSE06": -0.37, "rev-vdW-DF2": -0.35}, {"member": "Si", "r²SCAN+rVV10": 3.02, "HSE06": 2.87, "rev-vdW-DF2": 2.84}, {"member": "P", "r²SCAN+rVV10": 1.22, "HSE06": 1.09, "rev-vdW-DF2": 1.11}, {"member": "Cl", "r²SCAN+rVV10": 0.74, "HSE06": 1.07, "rev-vdW-DF2": 0.83}, {"member": "Ge", "note": "It has no larger supercell.", "r²SCAN+rVV10": 2.91, "HSE06": 2.79, "rev-vdW-DF2": 2.67}, {"member": "As", "r²SCAN+rVV10": 1.32, "HSE06": 1.21, "rev-vdW-DF2": 1.23}, {"member": "Se", "r²SCAN+rVV10": 0.37, "HSE06": 0.31, "rev-vdW-DF2": 0.39}, {"member": "Br", "r²SCAN+rVV10": 1.49, "HSE06": 1.55, "rev-vdW-DF2": 1.55}, {"member": "Sn", "r²SCAN+rVV10": 3.02, "HSE06": 2.99, "rev-vdW-DF2": 2.78}, {"member": "Sb", "r²SCAN+rVV10": 1.98, "HSE06": 1.83, "rev-vdW-DF2": 1.84}, {"member": "Te", "r²SCAN+rVV10": 1.25, "HSE06": 1.13, "rev-vdW-DF2": 1.2}, {"member": "I", "r²SCAN+rVV10": 2.27, "HSE06": 2.27, "rev-vdW-DF2": 2.21}, {"member": "Bi", "note": "It has no larger supercell.", "r²SCAN+rVV10": 2.25, "HSE06": 2.15, "rev-vdW-DF2": 2.15}], "agreement": {"margin": 0.1, "all methods": {"on_each_member's_sign": {"agree": 18, "disagree": 0}, "on_each_pair's_order": {"agree": 140, "disagree": 0, "too_close_to_tell": 13}}, "HSE06 against r²SCAN+rVV10": {"on_each_member's_sign": {"agree": 18, "disagree": 0}, "on_each_pair's_order": {"agree": 143, "disagree": 0, "too_close_to_tell": 10}, "mean_difference": -0.01, "mean_absolute_difference_as_percent_of_the_mean_size": 7.5, "mean_absolute_difference_in_changes_between_members_as_percent_of_their_mean_size": 12.8}, "rev-vdW-DF2 against r²SCAN+rVV10": {"on_each_member's_sign": {"agree": 18, "disagree": 0}, "on_each_pair's_order": {"agree": 144, "disagree": 0, "too_close_to_tell": 9}, "mean_difference": -0.0478, "mean_absolute_difference_as_percent_of_the_mean_size": 5.4, "mean_absolute_difference_in_changes_between_members_as_percent_of_their_mean_size": 8.8}}}, {"quantity": "its charge with the Fermi level in mid-gap", "methods_and_checks": ["Each member is one guest atom in a supercell at one k-point, corrected for the cell's size, and usually by a larger cell in r²SCAN, which in narrow gaps has four. With VASP its structures were searched for in PBEsol and relaxed in r²SCAN, with rVV10 where that is named. The hybrids HSE06 and DD-RSH-CAM, in our DFT code, start mainly from those and from each other's, and r²SCAN's levels are set against HSE06's band edges, so the three aren't independent. Spin–orbit coupling is left out. Where an element has several sites, members may be on different ones. A value that isn't settled is left out, and the members' own records have further doubts. On 104 measured levels r²SCAN was 14% of the gap off on average, which passed our mark. It missed on 3d metals on a site and in Ge. On 105 measured levels HSE06 was 13% of the gap off on average, which passed our mark. It missed on 3d metals on a site, on interstitials and in Ge. On 98 measured levels DD-RSH-CAM was 16% of the gap off on average, which passed our mark. It missed on 3d metals on a site, on interstitials, in Ge, on single acceptors, on interstitial hydrogen and on 3d metals. The tests of the method as it's run here weren't blind: the calculation, and our rules for which values count, were refined after results on those cases had been seen, though nothing was fitted to them. In earlier blind tests against measurement, all three passed our mark on hydrogen and missed it on single donors, and r²SCAN passed it on 3d metals and missed it on single acceptors. In the tallies, a charge of 0 or two equal charges count as too close to tell."], "members": [{"member": "H", "r²SCAN+rVV10": 0.0, "HSE06": -1.0, "DD-RSH-CAM": -1.0}, {"member": "B", "r²SCAN+rVV10": -1.0, "HSE06": -1.0, "DD-RSH-CAM": -1.0}, {"member": "C", "r²SCAN+rVV10": -1.0, "HSE06": -1.0, "DD-RSH-CAM": -1.0}, {"member": "N", "r²SCAN+rVV10": -1.0, "HSE06": -1.0, "DD-RSH-CAM": -1.0}, {"member": "O", "r²SCAN+rVV10": 0.0, "HSE06": 0.0, "DD-RSH-CAM": 0.0}, {"member": "F", "r²SCAN+rVV10": 1.0, "HSE06": 0.0, "DD-RSH-CAM": 0.0}, {"member": "Si", "r²SCAN+rVV10": -1.0, "HSE06": -1.0, "DD-RSH-CAM": -1.0}, {"member": "P", "r²SCAN+rVV10": -1.0, "HSE06": -1.0, "DD-RSH-CAM": -1.0}, {"member": "Cl", "r²SCAN+rVV10": 1.0, "HSE06": 1.0, "DD-RSH-CAM": 1.0}, {"member": "Ge", "note": "It has no larger supercell.", "r²SCAN+rVV10": -1.0, "HSE06": -1.0, "DD-RSH-CAM": -1.0}, {"member": "As", "r²SCAN+rVV10": -1.0, "HSE06": -1.0, "DD-RSH-CAM": -1.0}, {"member": "Se", "r²SCAN+rVV10": 0.0, "HSE06": 0.0, "DD-RSH-CAM": 0.0}, {"member": "Br", "r²SCAN+rVV10": 1.0, "HSE06": 1.0, "DD-RSH-CAM": 1.0}, {"member": "Sn", "r²SCAN+rVV10": -1.0, "HSE06": -1.0, "DD-RSH-CAM": -1.0}, {"member": "Sb", "r²SCAN+rVV10": -1.0, "HSE06": -1.0, "DD-RSH-CAM": -1.0}, {"member": "Te", "r²SCAN+rVV10": 0.0, "HSE06": 0.0, "DD-RSH-CAM": 0.0}, {"member": "I", "r²SCAN+rVV10": 1.0, "HSE06": 1.0, "DD-RSH-CAM": 1.0}, {"member": "Bi", "note": "It has no larger supercell.", "r²SCAN+rVV10": -1.0, "HSE06": -1.0, "DD-RSH-CAM": -1.0}], "agreement": {"all methods": {"on_each_member's_sign": {"agree": 13, "disagree": 0, "too_close_to_tell": 5}, "on_each_pair's_order": {"agree": 83, "disagree": 0, "too_close_to_tell": 70}}, "HSE06 against r²SCAN+rVV10": {"on_each_member's_sign": {"agree": 13, "disagree": 0, "too_close_to_tell": 5}, "on_each_pair's_order": {"agree": 83, "disagree": 0, "too_close_to_tell": 70}, "mean_difference": -0.111, "mean_absolute_difference_as_percent_of_the_mean_size": 14.3, "mean_absolute_difference_in_changes_between_members_as_percent_of_their_mean_size": 23.5}, "DD-RSH-CAM against r²SCAN+rVV10": {"on_each_member's_sign": {"agree": 13, "disagree": 0, "too_close_to_tell": 5}, "on_each_pair's_order": {"agree": 83, "disagree": 0, "too_close_to_tell": 70}, "mean_difference": -0.111, "mean_absolute_difference_as_percent_of_the_mean_size": 14.3, "mean_absolute_difference_in_changes_between_members_as_percent_of_their_mean_size": 23.5}}}, {"quantity": "the distance from the guest to its nearest atom at that charge, in Å", "methods_and_checks": ["It is VASP's, in the first supercell, after a search in PBEsol, and wasn't checked against measurement. Each functional relaxes from the last one's structure, and stops once it's predicted to gain under 8 meV more (16 in r²SCAN, after its first step), so distances may be a few hundredths of an Å off its own minimum, or still the last one's."], "members": [{"member": "H", "r²SCAN+rVV10": 2.04}, {"member": "B", "r²SCAN+rVV10": 2.12}, {"member": "C", "r²SCAN+rVV10": 2.03}, {"member": "N", "r²SCAN+rVV10": 2.02}, {"member": "O", "r²SCAN+rVV10": 2.07}, {"member": "F", "r²SCAN+rVV10": 2.21}, {"member": "Si", "r²SCAN+rVV10": 2.49}, {"member": "P", "r²SCAN+rVV10": 2.45}, {"member": "Cl", "r²SCAN+rVV10": 2.45}, {"member": "Ge", "note": "It has no larger supercell.", "r²SCAN+rVV10": 2.57}, {"member": "As", "r²SCAN+rVV10": 2.56}, {"member": "Se", "r²SCAN+rVV10": 2.52}, {"member": "Br", "r²SCAN+rVV10": 2.57}, {"member": "Sn", "r²SCAN+rVV10": 2.81}, {"member": "Sb", "r²SCAN+rVV10": 2.74}, {"member": "Te", "r²SCAN+rVV10": 2.7}, {"member": "I", "r²SCAN+rVV10": 2.71}, {"member": "Bi", "note": "It has no larger supercell.", "r²SCAN+rVV10": 2.82}]}]}